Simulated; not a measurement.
{"material": "amorphous Al₆₀Sc₂₁Si₁₄Hf₅ oxynitride with 31% N", "family": "amorphous high-κ oxides", "design": {"base": "Al", "second": "Hf", "second_percent": 5, "third": "Sc", "third_percent": 21, "fourth": "Si", "fourth_percent": 14, "nitrogen": 31}, "nominal_atomic_percent": {"Al": 25.2, "Hf": 2.1, "N": 17.98, "O": 40.02, "Sc": 8.82, "Si": 5.88}, "method": "One cell of this glass, which learned potentials quenched from the melt and DFT then relaxed. One cell's values scatter about the glass's. Springs kept the hot anions from pairing. So fast a quench leaves more disorder than a real glass has, and the composition may really crystallise or unmix. VASP then calculated the cells in r²SCAN+rVV10 at one k-point, without spin. A cell counts as relaxed if no force is over 0.15 eV/Å. A learned potential proposes how the ions follow a strain or a field, and directions in which it slides are pinned. That can leave one cell's modulus a fifth too high. The moduli are Voigt's averages, an upper bound. Neighbours are counted within 1.32 times the cation's usual distance to its three nearest anions, and their means are over the cations. The mean bond length averages each kind of bond's median. The formation energy is from the elements' crystals and molecules, whose runs had their own cutoff and k-meshes, with no correction. The electrons' responses are plain r²SCAN's. The spectrum is of independent electrons on a finer mesh, with the empty bands raised by HSE06's shift. Tauc's line is fitted where α is 30,000 to 200,000 per cm, and no gap is given where it ends well below the cells' lowest transitions. The index is at 633 nm, from ε∞ in a finite field, with that spectrum's dispersion.", "check_against_measurements": {"summary": "Against measurements on dense films and bulk glasses of oxides and oxynitrides, this method's mean error, and its root-mean-square error in a change, were: density 1% low and 5% (45 cases); Young's modulus 18% low and 21% (29 cases); index 1% high and 3% (34 cases); dielectric constant κ 3% low and 37% (76 cases); Tauc gap 13% low and 23% (31 cases, and 1 with no value). Over amorphous materials of all sorts, they were 1% high and 2% for 50 bond lengths, and 1% high and 13% for 53 coordination numbers. No formation energy or thermal conductivity was compared.", "properties": {"density": {"bar": "met", "least_change_taken_as_resolved": "12%"}, "Young's modulus": {"bar": "missed, with an error in a change of 21% (23% among films), against a bar of 11% and 64% for predicting no change", "least_change_taken_as_resolved": "26%"}, "refractive index": {"bar": "missed, with an error in a change of 4.1% among films, against a bar of 3.5% and 19% for predicting no change", "least_change_taken_as_resolved": "7%"}, "dielectric constant κ": {"bar": "missed, with an error in a change of 37% (45% among films), against a bar of 15% and 90% for predicting no change", "least_change_taken_as_resolved": "57%"}, "Tauc gap": {"bar": "missed, with an error in a change of 23%, against a bar of 9% and 39% for predicting no change", "least_change_taken_as_resolved": "26%"}, "mean bond length": {"bar": "missed, with an error in a change of 2.7% among films, against a bar of 2% and 22% for predicting no change", "least_change_taken_as_resolved": "4%"}, "mean coordination number": {"bar": "missed, with an error in a change of 13% (15% among films), against a bar of 10% and 69% for predicting no change", "least_change_taken_as_resolved": "17%"}}}, "atoms_in_the_cell": {"Al": 25, "Hf": 2, "N": 18, "O": 40, "Sc": 9, "Si": 6}, "density_g_per_cm3": 3.733, "youngs_modulus_gpa": 170.227, "mean_coordination": 4.714, "mean_bond_length_angstrom": 1.92, "formation_energy_ev_per_atom": -2.714, "bulk_modulus_gpa": 134.433, "shear_modulus_gpa": 66.033, "failures": [], "structure_from_the_learned_potential": {"cubic_cell_side_angstrom": 10.374, "positions_angstrom": {"Al": [[4.034, 6.333, 8.882], [1.384, 7.524, 2.628], [1.96, 2.953, 2.346], [9.568, 0.746, 2.23], [7.365, 8.537, 1.749], [2.261, 4.892, 7.592], [3.171, 9.757, 4.865], [7.392, 3.355, 9.06], [7.811, 3.207, 3.192], [5.087, 9.158, 10.003], [0.226, 5.732, 5.527], [1.58, 10.327, 2.871], [1.498, 2.746, 8.69], [1.652, 5.241, 0.429], [10.049, 5.001, 2.996], [4.562, 7.681, 5.303], [8.62, 0.685, 5.481], [2.087, 7.843, 9.745], [9.881, 5.43, 8.7], [4.845, 10.085, 2.335], [8.522, 3.972, 5.986], [2.437, 0.529, 0.298], [9.396, 8.262, 7.415], [3.129, 5.4, 4.299], [7.501, 0.207, 8.466]], "Hf": [[3.024, 2.337, 5.428], [9.756, 8.745, 0.074]], "N": [[4.805, 5.966, 4.84], [3.902, 7.777, 9.977], [8.748, 4.449, 9.77], [1.126, 4.518, 9.152], [7.377, 1.61, 9.647], [4.783, 9.108, 4.007], [5.826, 1.219, 1.701], [5.635, 8.808, 1.322], [7.525, 8.055, 3.574], [2.064, 5.721, 5.828], [2.284, 6.794, 8.205], [8.351, 10.076, 1.147], [9.31, 9.804, 8.555], [6.226, 9.223, 8.583], [3.154, 8.463, 6.222], [0.785, 4.263, 1.725], [8.493, 2.222, 1.823], [0.991, 1.36, 1.758]], "O": [[9.651, 0.273, 3.92], [7.363, 5.159, 5.328], [3.737, 2.986, 1.774], [0.123, 6.626, 3.657], [7.016, 0.226, 4.479], [3.118, 10.223, 1.861], [7.266, 0.845, 6.854], [7.261, 3.637, 7.322], [4.062, 0.646, 6.188], [3.973, 4.651, 8.193], [6.143, 8.347, 5.965], [7.986, 2.551, 4.869], [5.941, 6.053, 1.8], [9.938, 4.327, 4.628], [2.533, 3.687, 3.957], [0.052, 1.85, 9.102], [9.714, 5.046, 6.955], [10.071, 7.26, 8.943], [8.933, 9.249, 5.917], [0.24, 8.959, 2.102], [8.324, 4.887, 2.573], [0.362, 7.541, 6.274], [8.323, 7.385, 0.745], [3.441, 5.32, 0.276], [6.095, 3.618, 3.061], [1.395, 9.449, 10.074], [9.812, 1.427, 6.595], [3.918, 0.096, 9.652], [2.159, 0.807, 4.387], [4.572, 1.67, 3.93], [2.048, 3.116, 7.052], [1.875, 8.814, 3.838], [6.108, 4.203, 10.001], [1.548, 0.322, 7.674], [1.297, 6.987, 0.779], [4.733, 3.246, 5.97], [5.432, 6.684, 7.761], [2.812, 6.458, 2.889], [2.643, 2.202, 9.877], [7.951, 7.268, 7.535]], "Sc": [[9.896, 3.039, 0.395], [5.694, 4.889, 6.558], [9.591, 8.607, 4.2], [3.39, 10.04, 7.767], [4.241, 3.572, 10.122], [6.621, 5.95, 3.703], [6.013, 1.696, 5.642], [4.326, 7.043, 1.507], [7.489, 5.487, 0.664]], "Si": [[7.373, 1.183, 0.918], [6.49, 9.086, 4.458], [6.508, 7.925, 7.583], [2.011, 7.284, 6.618], [5.072, 2.441, 2.598], [10.332, 0.671, 7.92]]}}, "structure_relaxed_by_dft": {"cubic_cell_side_angstrom": 10.356, "positions_angstrom": {"Al": [[4.03, 6.312, 8.887], [1.369, 7.509, 2.628], [1.956, 2.941, 2.342], [9.558, 0.743, 2.221], [7.369, 8.528, 1.746], [2.256, 4.888, 7.579], [3.164, 9.735, 4.86], [7.368, 3.362, 9.044], [7.805, 3.208, 3.198], [5.085, 9.162, 9.993], [0.221, 5.706, 5.512], [1.576, 10.297, 2.866], [1.498, 2.757, 8.678], [1.648, 5.237, 0.428], [10.027, 4.986, 2.986], [4.55, 7.663, 5.287], [8.603, 0.696, 5.46], [2.085, 7.834, 9.732], [9.859, 5.426, 8.683], [4.842, 10.086, 2.346], [8.512, 3.949, 5.981], [2.432, 0.537, 0.305], [9.38, 8.245, 7.401], [3.117, 5.377, 4.284], [7.489, 0.221, 8.447]], "Hf": [[3.01, 2.324, 5.426], [9.748, 8.728, 0.075]], "N": [[4.791, 5.948, 4.821], [3.904, 7.78, 9.96], [8.731, 4.44, 9.754], [1.113, 4.513, 9.14], [7.371, 1.625, 9.628], [4.777, 9.087, 4.0], [5.82, 1.23, 1.69], [5.641, 8.813, 1.327], [7.523, 8.038, 3.568], [2.061, 5.704, 5.815], [2.284, 6.78, 8.196], [8.346, 10.066, 1.135], [9.287, 9.79, 8.538], [6.225, 9.209, 8.572], [3.153, 8.443, 6.214], [0.779, 4.25, 1.716], [8.486, 2.227, 1.823], [0.999, 1.352, 1.747]], "O": [[9.635, 0.273, 3.911], [7.356, 5.134, 5.309], [3.727, 2.998, 1.769], [0.113, 6.608, 3.654], [7.001, 0.224, 4.465], [3.118, 10.186, 1.858], [7.251, 0.841, 6.833], [7.243, 3.632, 7.308], [4.057, 0.637, 6.18], [3.964, 4.636, 8.177], [6.126, 8.321, 5.956], [7.969, 2.533, 4.864], [5.92, 6.056, 1.793], [9.914, 4.3, 4.612], [2.519, 3.672, 3.952], [0.07, 1.832, 9.08], [9.696, 5.03, 6.942], [10.054, 7.251, 8.927], [8.916, 9.243, 5.908], [0.243, 8.947, 2.101], [8.302, 4.89, 2.571], [0.356, 7.522, 6.262], [8.32, 7.365, 0.754], [3.431, 5.328, 0.259], [6.09, 3.619, 3.06], [1.399, 9.441, 10.051], [9.79, 1.44, 6.579], [3.917, 0.111, 9.632], [2.153, 0.797, 4.38], [4.551, 1.66, 3.91], [2.048, 3.111, 7.044], [1.868, 8.786, 3.842], [6.087, 4.213, 9.977], [1.541, 0.276, 7.628], [1.283, 6.984, 0.781], [4.725, 3.239, 5.949], [5.425, 6.664, 7.766], [2.794, 6.442, 2.883], [2.634, 2.208, 9.868], [7.939, 7.245, 7.507]], "Sc": [[9.872, 3.025, 0.374], [5.68, 4.873, 6.558], [9.591, 8.593, 4.207], [3.393, 10.003, 7.761], [4.229, 3.57, 10.104], [6.602, 5.926, 3.699], [5.994, 1.684, 5.623], [4.319, 7.069, 1.527], [7.476, 5.485, 0.678]], "Si": [[7.364, 1.192, 0.914], [6.484, 9.062, 4.454], [6.495, 7.907, 7.571], [2.007, 7.266, 6.608], [5.064, 2.444, 2.588], [10.316, 0.663, 7.894]]}}, "run_times": ["melt and quench on the learned potential PET-MAD-S 1.6 (with VASP's single points, to correct its pressure), 6 runs (100 atoms): 3,905 to 5,639 s each on 4 vCPUs (AMD EPYC, Intel Xeon).", "r²SCAN+rVV10 relaxation in VASP, 6 runs (100 atoms): 325 to 526 s each on 16 vCPUs (AMD EPYC, Intel Xeon).", "r²SCAN response to a field in VASP, 4 runs (100 atoms): 715 to 1,695 s each on 16 vCPUs (AMD EPYC, Intel Xeon).", "r²SCAN+rVV10 force constants in VASP, 4 runs (100 atoms): 585 to 896 s each on 16 vCPUs (AMD EPYC, Intel Xeon).", "r²SCAN+rVV10 elastic constants in VASP, 6 runs (100 atoms): 843 to 1,989 s each on 16 vCPUs (AMD EPYC, Intel Xeon).", "HSE06 levels in VASP, 4 runs (100 atoms): 81 to 228 s each on 16 vCPUs (AMD EPYC, Intel Xeon).", "r²SCAN optical spectrum in VASP, 4 runs (100 atoms): 419 to 637 s each on 16 vCPUs (AMD EPYC, Intel Xeon)."]}